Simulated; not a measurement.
{"formula": "Y3Mg3ZnAl2", "space_group": "P-62m", "property": "Bader charges", "method": {"name": "r²SCAN, with Bader's analysis of the density", "program": "our DFT code", "known_error": "In our tests on over 100 crystals, our DFT code's and VASP's mean charges of an element differed by 0.01 e in the median, and by about 0.3 e at most, in perchlorates, where our DFT code's match a calculation with all the electrons."}, "notes": ["A Bader charge is not an oxidation state: in a salt it's usually smaller, and in an alloy it also counts how the atoms share the space.", "Our own script averages the atoms' charges, and gives any maximum of the density on a bond between two like atoms of a non-metal or metalloid to those atoms.", "Electrons between the atoms, as in an electride, count as an atom's unless the density has a maximum there."], "structure": {"cell": {"a": 7.383, "c": 4.44}, "sites": [["Y", "3f", 0.42, 0, 0], ["Mg", "3g", 0.76, 0, 0.5], ["Zn", "1a", 0, 0, 0], ["Al", "2d", "1/3", "2/3", 0.5]], "relaxed_in": "r²SCAN", "starting_structure": "a calculated one from the Open Quantum Materials Database"}, "values": {"mean_charges_e": {"Y": 1.46, "Mg": 1.3, "Zn": -2.96, "Al": -2.65}, "mean_basin_volumes_Å3": {"Y": 18.9, "Mg": 8.8, "Zn": 43.2, "Al": 41.6}}, "ground_state": {"method": "r²SCAN", "program": "our DFT code", "energy_above_hull_meV_per_atom": 0, "magnetic_order": "none"}, "run_times": {"this_property": ["Our DFT code, r²SCAN single point with Bader charges (9 atoms, 539 k-points): 33 s on 4 vCPUs (AMD EPYC)."]}}